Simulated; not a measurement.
{"property": "formation energy and charge levels of a defect in a 2D semiconductor or insulator", "host": "monolayer HfS₂ (1T)", "formula": "HfS2", "defect": "an interstitial of Co inside the layer", "symbol": "Co_i", "series": ["Interstitials in monolayer HfS₂, with what is put in changing", "Monolayers with Co as an interstitial, with the host changing"], "method": "Plane-wave PAW DFT in our DFT code, on a free-standing monolayer that repeats only in its plane, with no symmetry and no vibrations. r²SCAN+rVV10 made 76 rough relaxations in a cell of 36 sites at one k-point, from different sites, remade bonds, random moves and net spins, and from the lowest neutral shapes among 120 relaxations in the learned potential PET-MAD and in another. r²SCAN+rVV10 relaxed the lowest few at each charge in the main cell of 108 sites at Γ, and HSE06, which has no dispersion here, relaxed the lowest few of those, and each charge's shape at the next. r²SCAN+rVV10 also tried HSE06's lowest. rev-vdW-DF2 relaxed only r²SCAN+rVV10's lowest, or failing that HSE06's. Each of these three functionals has its own lattice, which is held. Forces were brought under 0.025 eV/Å. The charges from −2 to +2 were tried. The screened hybrid is a single point on HSE06's structure. It is r²SCAN with a share of exact exchange that follows the sheet's calculated screening, from 10% at short range to 100% at long range. Spin–orbit coupling is only in the values that name it, which are single points with any moment along the normal. Each listed charge's lowest state in the main cell was tested by our DFT code's search for lower electronic states. A charged cell is corrected to a lone defect by our own form of the dielectric-slab correction (after Komsa and others, Phys. Rev. X 4, 031044), with r²SCAN+rVV10's static polarisabilities and the far atoms' potentials.", "lab_check_and_known_error": "This kind missed its lab check for levels, sites and ionisation energies, and passed it for the type of doping. The levels were measured by tunnelling in Mo and W dichalcogenides on substrates, while these sheets are free, and are themselves uncertain by 0.1 to 0.35 eV. With spin–orbit shifts added, HSE06's one-electron levels missed 21 measured depths by 0.30 eV on average (14% of the gap, against a mark of 10%), mostly by being shallower, and ordered 87% of clearly different pairs rightly. Its charge transition levels missed 12 by 0.29 eV (15%), the screened hybrid's by 0.27 (14%), and both ordered only 55% rightly. HSE06 had the measured type of doping in 24 of 26 cases, and the site, shape or spin in 10 of 14, some of them measured on thicker crystals, and two hosts' ionisation energies missed by 3% on average. Before doubtful measurements were set aside those were 25 of 29, 10 of 15 and, for three hosts, 6%. No formation energy was checked against a measurement. In r²SCAN+rVV10, and mostly in Mo and W dichalcogenides, a cell about twice as large moved formation energies and levels by 0.02 eV on average (under 1% of the mean energy or gap), though a shallow carrier's can move by 0.2. In that functional VASP repeated 49 formation energies to 0.02 eV on average (0.7% of their mean size), and 99 levels to under 0.01 eV (0.3% of the gap). In 59 cases from across this kind, a search with three times the starts found an HSE06 state that was over 0.1 eV lower (4% of a typical gap) at 10 of 195 charges, by up to 0.85 eV, though at none in a Mo or W dichalcogenide.", "definitions": "A defect counts as named while its guests stay near their sites and no other atom leaves its own by most of a bond. Other defects of the same atoms, such as swaps, weren't searched in full. Charge transition levels are thermodynamic, between the lowest shapes and spins found at each charge, and include the weakly screened energy of charging a sheet in vacuum. Of the band gaps, only the screened hybrid's and G₀W₀'s have that energy too, so a level just beyond another method's edge (a negative depth) can be inside a free sheet's gap. The screened hybrid's depths can be a few tenths of an eV too large, as its gap is mostly wider than G₀W₀'s and lacks spin–orbit coupling. A substrate or a dielectric would narrow the gap, and make donors and acceptors shallower. A carrier spreads over the cell if its mean weight on the outer half of the atoms is over 60% of that on all. A charge that is only such a carrier isn't counted, and a method that doesn't hold a charge has no value for its levels. A defect that is positive at mid-gap acts as a donor, and one that is negative as an acceptor, while a neutral one may still be a deep trap. There two charges are given where a level lies within 0.1 eV, and a neutral defect's spread carrier counts as given up. The screening length is 2π times the in-plane polarisability. One-electron levels are Kohn–Sham eigenvalues above that method's valence band, aligned by the far atoms with no charge correction. They're among the ten bands on either side of the last filled one, less those that spread over the cell. Without spin or spin–orbit coupling each holds two electrons. HSE06's solid reservoirs have r²SCAN+rVV10's cells, which are scaled to its own minimum unless they hold layers, chains or molecules. In a limit that is rich in one of the host's elements, the monolayer sets the other's, and no further compound is considered. A method in which the monolayer is unstable against its elements has no such limits. Heights count from the bent sheet, and nearest atoms are in Å from the defect's middle, with z along the normal. Moments are Hirshfeld's. A small v is a vacancy.", "notes": ["The functionals differ over magnetic metals, and HSE06 suits them least, so formation energies from metallic Co are less sure, though the levels don't rest on that. In HSE06, r²SCAN+rVV10 and rev-vdW-DF2 that metal has 2.0, 1.7 and 1.6 μB, and a cohesion of 3.2, 4.9 and 5.2 eV an atom.", "At the charge +2 the atoms ended in HSE06 as another defect than when neutral, or didn't settle, so the levels and the stable charges leave it out.", "At the charge +1 the atoms ended in HSE06 as another defect than when neutral, or didn't settle, so the levels and the stable charges leave it out.", "At the charge -1, HSE06 didn't hold a further electron at the defect.", "At the charge -2, r²SCAN+rVV10 didn't hold a further electron at the defect."], "host_values": {"lattice_constants_Å": {"HSE06": [3.649], "r²SCAN+rVV10": [3.633], "rev-vdW-DF2": [3.629]}, "bonds_in_HSE06_Å": {"Hf–S": [2.55]}, "band_gap_eV": {"HSE06": 2.18, "screened hybrid": 3.05, "r²SCAN+rVV10": 1.63, "rev-vdW-DF2": 1.22, "r²SCAN+rVV10 with spin–orbit coupling": 1.56, "G₀W₀ from r²SCAN, on HSE06's structure": 3.04}, "valence_band_from_the_vacuum_eV": {"HSE06": -7.06, "screened hybrid": -7.5, "r²SCAN+rVV10": -6.71, "rev-vdW-DF2": -6.52, "r²SCAN+rVV10 with spin–orbit coupling": -6.64}, "static_screening_length_in_r²SCAN+rVV10_Å": 101.8, "carriers_trapped_by_the_perfect_sheet": {"about": "In the same cells and methods, the sheet with no defect was searched for a pair of holes or of electrons that traps itself, from joined atoms and broken bonds, and in HSE06 for a single carrier, from a few distortions. A positive depth means that they are lower trapped than in the band, and a negative one that the state is metastable. No barrier to trapping was calculated, and none of this was checked against a measurement.", "states": [{"carriers": "two holes", "structure_in_HSE06": "Of the host's atoms, these have drawn together: S–S from 3.65 to 2.09 Å. Of the host's atoms, these have drawn apart: Hf–S from 2.55 to 3.66 Å (×2). The sheet bends by 0.2 Å across the cell.", "transition": "(+2/0)", "above_the_valence_band_eV": {"HSE06": -0.27, "screened hybrid": 0.06, "r²SCAN+rVV10": -0.7}}]}, "formation_energy_eV_per_formula_unit": {"HSE06": -5.32, "r²SCAN+rVV10": -5.21, "rev-vdW-DF2": -4.72}}, "formation_energy_when_neutral_eV": {"caution": "Some of these results are doubtful; see the notes after them.", "from hcp Co": {"HSE06": 1.04, "r²SCAN+rVV10": 1.33, "rev-vdW-DF2": 1.24}, "notes_on_the_results": {"caution": ["At the charge 0 the same atoms were 0.2 eV lower as another defect, in HSE06, which isn't counted."]}}, "energy_released_as_the_free_neutral_atom_joins_the_sheet_eV": {"HSE06": 2.2, "r²SCAN+rVV10": 3.56, "rev-vdW-DF2": 3.93}, "charge_with_the_Fermi_level_at_mid_gap": {}, "charges_stable_within_the_gap": {"HSE06": [0], "screened hybrid": [0]}, "charge_transition_levels": [], "agreement_of_the_methods": "HSE06, r²SCAN+rVV10 and rev-vdW-DF2 agree on the sign of the formation energy from the elements, and span 0.29 eV, or 22% of the largest.", "states": [{"charge": 0, "method": "HSE06", "net_spin_μB": 1, "structure": "One Co lies 1.37 Å from the sheet's middle plane, in line with a site of S on the sheet's far side along the normal, with 4 S at 2.20 (×3) and 2.59 Å and 3 Hf at 2.64 Å.", "largest_moments_μB": ["Co 1.38", "Hf -0.09", "Hf -0.09", "Hf -0.09", "S 0.06"], "Bader_charges_e": ["Co +0.28"], "one_electron_levels_in_the_gap_eV": {"HSE06": ["0.88 (×2): down, filled, 42% on Co, 35% on S, 23% on Hf"], "r²SCAN+rVV10 with spin–orbit coupling": ["0.06: filled", "0.09: filled", "0.19 (×2): filled", "0.72: filled", "0.78: filled"]}, "nearest_atoms": ["Co 0.00 0.00 -1.44", "S -1.90 -1.10 -1.52", "S 1.91 -1.10 -1.52", "S 0.00 2.20 -1.52", "S 0.00 0.00 1.15", "Hf 1.95 1.13 -0.06", "Hf 0.00 -2.25 -0.06", "Hf -1.95 1.13 -0.06"]}], "lowest_neutral_shapes_of_the_search": [{"method": "r²SCAN+rVV10, roughly, in the small cell", "above_the_lowest_eV": 0.0, "net_spin_μB": 1, "structure": "One Co lies 1.28 Å from the sheet's middle plane, in line with a site of S on the sheet's far side along the normal, with 4 S at 2.18 (×3) and 2.53 Å and 3 Hf at 2.61 Å."}, {"method": "r²SCAN+rVV10, roughly, in the small cell", "above_the_lowest_eV": 2.44, "net_spin_μB": 1, "structure": "One Co lies 0.54 Å from the sheet's middle plane, with 3 S at 2.15, 2.46 and 2.48 Å and 3 Hf at 2.37, 2.61 and 2.63 Å. Of the host's atoms, these have drawn apart: Hf–S from 2.54 to 4.49 Å. The sheet bends by 0.2 Å across the cell."}], "run_times": ["r²SCAN+rVV10 single point in our DFT code (36 atoms): 14 s on 4 vCPUs (AMD EPYC).", "r²SCAN+rVV10 rough relaxations of the search, up to eight in turn, in our DFT code, 19 runs (37 atoms): 79 to 1,019 s each on 4 vCPUs (AMD EPYC 9755).", "relaxations with a learned potential, and not DFT (37 atoms): 3 s on one shared H100.", "relaxations with the learned potential PET-MAD, and not DFT (37 atoms): 70 s on 16 vCPUs (Intel Xeon).", "r²SCAN+rVV10 single point in our DFT code, 5 runs (108 to 109 atoms): 45 to 919 s each on 16 vCPUs (AMD EPYC, AMD EPYC 9755, Intel Xeon 6975P-C, Intel Xeon Platinum 8259CL).", "r²SCAN+rVV10 relaxation in our DFT code, 7 runs (109 atoms): 351 to 1,247 s each on 16 vCPUs (AMD EPYC 9755, Intel Xeon 6975P-C, Intel Xeon Platinum 8488C).", "HSE06 single point in our DFT code (108 atoms): 17 s on one H200.", "HSE06 relaxation in our DFT code, 8 runs (109 atoms): 23 to 40 s each on one H100.", "HSE06 search for a lower electronic state in our DFT code, 3 runs (109 atoms): 51 to 79 s each on one H100.", "r²SCAN+rVV10 search for a lower electronic state in our DFT code, 3 runs (109 atoms): 461 to 2,599 s each on 16 vCPUs (Intel Xeon 6975P-C, Intel Xeon Platinum 8259CL).", "screened hybrid single point in our DFT code (108 atoms): 819 s on 16 vCPUs (AMD EPYC).", "screened hybrid single point with a search for a lower electronic state in our DFT code, 3 runs (109 atoms): 171 to 230 s each on one H100.", "rev-vdW-DF2 single point in our DFT code (108 atoms): 30 s on 16 vCPUs (AMD EPYC).", "rev-vdW-DF2 relaxation with a search for a lower electronic state in our DFT code, 3 runs (109 atoms): 258 to 793 s each on 16 vCPUs (AMD EPYC 9755, Intel Xeon 6975P-C).", "r²SCAN+rVV10 spin–orbit single point in our DFT code (108 atoms): 107 s on 32 vCPUs (AMD EPYC).", "r²SCAN+rVV10 spin–orbit single point with a search for a lower electronic state in our DFT code, 3 runs (109 atoms): 49 to 133 s each on one H100."]}